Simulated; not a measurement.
{"material": "amorphous SiO₂/largely crystalline HfO₂ with an oxide layer of Hg", "family": "dipole layers between amorphous silica and largely crystalline hafnia", "design": {"dopant": "Hg", "codopant": null, "share": 50}, "added_cations_1e14_per_cm2": {"Hg": 7.26}, "method": "Learned potentials made this structure. NEP89 quenched the two films, and PET-MAD relaxed them, and then, with every mass set to 25 u, melted the middle of the stack at 5000 K, held it at 3200 K for 4.5 ps, cooled it to 1400 K in 9 ps and then to 100 K, and relaxed it. r²SCAN at 500 eV (PAW, Γ point, dipole correction) then relaxed it for up to 12 steps, towards 0.12 eV/Å. Atoms tagged 0 stayed where the potentials put them, and those tagged 2 moved as one body. The undoped stacks' and crystalline oxides' values were calculated beforehand in the DFT code, with the same PAW files. A threshold shift is the vacuum step of a blank, which is the same stack with a layer of HfO₂, less this stack's.", "check_against_measurements": "This method missed its check: for six elements, differences between mean shifts were 0.32 V off, where 0.25 was allowed and predicting no change gives 0.44. That supports a large change's direction, and not its size. The other quantities are unchecked. No measured shift was compared for Hg.", "limits": "There is no silicon channel, gate metal or fixed charge, and the layer was put at the interface by hand. The potentials have no explicit long-range electrostatics. PET-MAD's energies favour large dipoles more than r²SCAN's do, so it probably exaggerates differences between layers. The slab's free faces can set its gap. The melt's height is fixed by an assumed volume for each oxide, which the added thickness mostly repeats.", "note": "This is one small glass. Its step scatters from glass to glass by 0.6 to 1.2 V, depending on the layer, so only the mean of many is a prediction. A state's shares are as the DFT code divides it among the atoms, and another division would give other shares.", "zero_of_the_shifts": "The blank only adds HfO₂ to HfO₂, which should shift nothing, yet its vacuum step lies 0.26 ± 0.05 V from that of the stack with no layer, for an unknown cause. So the zero of these shifts is unsure by about that much, and those from the blank were mostly more negative than the measured ones.", "left_out_of_the_mean_because": "the gap was under 0.2 eV", "r2SCAN": {"vacuum_step_hafnia_less_silica_eV": -0.98, "slab_gap_eV": 0.01, "highest_filled_state_shares": {"O": 0.96, "Si": 0.0, "Hf": 0.03, "Hg": 0.01}, "lowest_empty_state_shares": {"O": 0.73, "Si": 0.01, "Hf": 0.01, "Hg": 0.25}, "threshold_shift_V": -0.86, "largest_force_left_eV_per_angstrom": 0.114, "dopants": {"Hg": {"effective_coordination_number": 2.37, "oxygen_bond_angstrom": 2.122, "share_of_its_oxygens_on_Si": 0.39, "share_of_its_oxygens_on_Hf": 0.72}}, "Si_O_Si_bridges": 43, "oxygens_on_one_Si": 10, "O_O_bonds": 0}, "structure_from_the_learned_potentials": {"cell_angstrom": [10.5, 10.5, 29.0], "elements": "O Si O Si O O Si Si O Si O Si O O O O Si O O O O Si Si O O O Si O O O O O Si O O O O Si O O O O Si O O Si Si Si O O O Si O O Si O O O O O O Si Si O O O O O Si Si Si Si O Hf O O Hf O O O Hf Hf O O O Hf O Hf O Hf O O Hf O O O O Hf O O O O O Hf Hf O O Hf Hf O O Hf Hf O Hf O O Hf O O O O O O O O Hf O Hf O Hf O O O O O O Hf O O O Hf Hf Hf O Hg O Hg O Hg Hg O Hg Hg O O O Hg O Hg", "tags": "0011100001111100010101111001100101010111011010111111001101100000000000111122222221121211112122221211111121212222222221211112222111221212111121111111111111111111", "positions_angstrom": [[10.264, 2.8, 5.345], [2.263, 7.018, 6.89], [4.499, 6.89, 13.668], [7.62, 8.212, 11.499], [3.928, 6.916, 10.71], [3.798, 2.827, 8.135], [10.419, 5.594, 7.385], [8.931, 3.667, 5.854], [3.517, 6.931, 5.887], [3.855, 7.491, 15.013], [6.034, 2.93, 9.643], [4.403, 2.982, 9.629], [7.549, 2.778, 11.932], [4.314, 10.086, 10.297], [2.628, 7.058, 8.47], [5.298, 7.05, 7.711], [6.586, 6.3, 8.303], [6.771, 7.356, 12.523], [7.691, 7.498, 8.368], [8.663, 7.188, 10.718], [1.378, 5.684, 6.707], [8.584, 9.902, 13.942], [3.46, 0.078, 14.303], [8.812, 2.49, 9.707], [1.498, 3.623, 13.123], [4.754, 1.205, 6.193], [3.985, 2.627, 6.53], [6.584, 8.763, 10.378], [8.316, 9.338, 12.42], [5.816, 10.239, 8.164], [1.142, 0.468, 5.976], [2.335, 6.936, 15.065], [9.658, 3.0, 8.415], [1.603, 0.285, 10.728], [2.437, 2.69, 5.982], [7.261, 10.006, 14.968], [10.167, 6.987, 8.162], [5.906, 6.242, 13.255], [3.989, 4.466, 10.058], [3.877, 9.109, 14.905], [7.506, 3.908, 5.068], [1.672, 8.319, 10.521], [5.87, 10.086, 9.796], [3.308, 9.922, 7.286], [9.263, 0.822, 13.81], [5.055, 7.336, 6.123], [0.859, 9.558, 9.905], [9.103, 7.696, 9.21], [6.251, 5.826, 9.795], [6.87, 0.71, 10.381], [9.756, 9.129, 9.741], [4.902, 5.63, 10.668], [1.452, 8.335, 6.382], [1.031, 9.946, 8.382], [2.406, 6.934, 10.085], [3.666, 1.995, 10.692], [5.306, 8.948, 5.9], [1.501, 5.731, 10.613], [5.448, 5.154, 12.127], [5.923, 6.235, 5.258], [10.247, 4.506, 8.568], [1.723, 9.815, 6.96], [6.281, 4.722, 5.829], [6.855, 5.044, 7.318], [4.933, 3.802, 5.901], [8.547, 2.899, 7.237], [9.44, 5.187, 6.164], [0.447, 2.175, 7.83], [0.943, 2.064, 6.261], [4.836, 10.209, 6.858], [3.209, 0.484, 11.104], [7.327, 2.265, 10.436], [2.898, 8.021, 19.125], [9.194, 10.239, 19.278], [0.632, 6.43, 23.869], [0.626, 8.872, 23.93], [9.381, 2.484, 23.508], [2.377, 6.48, 21.91], [4.127, 6.429, 23.867], [2.378, 1.232, 21.926], [2.377, 7.726, 23.499], [3.576, 3.002, 18.07], [6.902, 5.716, 14.416], [9.378, 9.204, 22.117], [8.154, 6.765, 16.502], [5.88, 2.484, 23.508], [8.149, 4.407, 17.445], [5.772, 1.05, 19.643], [7.039, 1.443, 18.095], [1.408, 1.232, 16.623], [5.875, 6.484, 21.909], [9.34, 8.738, 14.841], [0.63, 5.067, 22.392], [2.378, 3.95, 22.111], [7.629, 8.872, 23.932], [0.629, 3.629, 23.927], [9.546, 1.766, 18.916], [9.378, 7.728, 23.5], [7.227, 2.214, 15.679], [5.091, 4.096, 14.962], [5.296, 4.173, 17.657], [4.596, 1.087, 17.803], [9.144, 10.418, 17.266], [8.586, 6.243, 18.536], [4.128, 10.319, 22.408], [0.521, 10.057, 20.198], [9.381, 6.48, 21.913], [8.563, 2.456, 17.142], [7.63, 10.32, 22.41], [5.88, 3.955, 22.113], [7.63, 1.187, 23.885], [2.379, 2.482, 23.508], [0.628, 10.319, 22.409], [9.382, 3.95, 22.109], [7.632, 5.066, 22.39], [0.632, 1.185, 23.885], [4.127, 8.87, 23.928], [8.151, 8.831, 16.57], [4.13, 1.184, 23.884], [4.124, 5.467, 20.284], [6.407, 6.351, 18.333], [7.489, 10.477, 20.268], [2.741, 2.674, 16.348], [5.88, 9.208, 22.121], [7.632, 3.629, 23.923], [5.879, 1.236, 21.926], [5.878, 7.726, 23.499], [7.756, 5.09, 20.148], [5.843, 4.788, 19.566], [10.324, 2.331, 16.248], [4.128, 5.066, 22.391], [2.378, 9.205, 22.117], [0.15, 6.45, 18.324], [9.379, 1.231, 21.927], [4.653, 1.045, 14.817], [7.627, 6.432, 23.863], [5.032, 2.88, 19.773], [2.305, 10.218, 19.327], [0.728, 5.032, 20.345], [2.003, 0.487, 14.86], [4.128, 3.627, 23.924], [6.265, 5.432, 16.4], [5.989, 0.759, 16.3], [2.286, 6.116, 19.65], [2.09, 1.697, 18.727], [4.781, 8.329, 18.242], [1.674, 9.932, 17.52], [6.375, 3.058, 13.581], [3.392, 0.176, 12.674], [0.044, 3.26, 19.731], [0.427, 5.731, 12.397], [4.827, 6.901, 16.196], [1.182, 6.849, 16.674], [3.208, 3.804, 14.201], [8.609, 8.299, 18.643], [6.278, 9.375, 17.212], [2.589, 4.755, 18.3], [9.286, 6.319, 14.324], [4.193, 10.368, 20.198], [0.193, 2.147, 13.464]]}, "structure_after_r2SCAN": {"cell_angstrom": [10.5, 10.5, 29.0], "elements": "O Si O Si O O Si Si O Si O Si O O O O Si O O O O Si Si O O O Si O O O O O Si O O O O Si O O O O Si O O Si Si Si O O O Si O O Si O O O O O O Si Si O O O O O Si Si Si Si O Hf O O Hf O O O Hf Hf O O O Hf O Hf O Hf O O Hf O O O O Hf O O O O O Hf Hf O O Hf Hf O O Hf Hf O Hf O O Hf O O O O O O O O Hf O Hf O Hf O O O O O O Hf O O O Hf Hf Hf O Hg O Hg O Hg Hg O Hg Hg O O O Hg O Hg", "tags": "0011100001111100010101111001100101010111011010111111001101100000000000111122222221121211112122221211111121212222222221211112222111221212111121111111111111111111", "positions_angstrom": [[10.264, 2.8, 5.345], [2.263, 7.018, 6.89], [4.5, 6.923, 13.577], [7.603, 8.189, 11.478], [3.919, 6.914, 10.704], [3.798, 2.827, 8.135], [10.419, 5.594, 7.385], [8.931, 3.667, 5.854], [3.517, 6.931, 5.887], [3.693, 7.368, 14.899], [6.007, 2.909, 9.675], [4.378, 2.968, 9.632], [7.524, 2.718, 11.94], [4.285, 10.089, 10.262], [2.628, 7.058, 8.47], [5.298, 7.05, 7.711], [6.586, 6.3, 8.303], [6.862, 7.289, 12.56], [7.691, 7.498, 8.368], [8.666, 7.186, 10.705], [1.378, 5.684, 6.707], [8.491, 9.859, 13.912], [3.255, -0.016, 14.243], [8.79, 2.493, 9.704], [1.296, 3.702, 13.186], [4.754, 1.205, 6.193], [3.985, 2.627, 6.53], [6.522, 8.724, 10.398], [8.272, 9.354, 12.375], [5.816, 10.239, 8.164], [1.142, 0.468, 5.976], [2.239, 6.625, 14.869], [9.658, 3.0, 8.415], [1.563, 0.3, 10.705], [2.437, 2.69, 5.982], [7.152, 9.973, 14.9], [10.167, 6.987, 8.162], [5.889, 6.211, 13.212], [3.956, 4.458, 10.049], [3.528, 8.979, 14.836], [7.506, 3.908, 5.068], [1.654, 8.33, 10.517], [5.848, 10.066, 9.787], [3.308, 9.922, 7.286], [9.244, 0.747, 13.879], [5.055, 7.336, 6.123], [0.832, 9.564, 9.895], [9.104, 7.699, 9.194], [6.239, 5.816, 9.788], [6.87, 0.674, 10.368], [9.736, 9.136, 9.725], [4.88, 5.62, 10.638], [1.452, 8.335, 6.382], [1.031, 9.946, 8.382], [2.403, 6.958, 10.075], [3.634, 1.993, 10.704], [5.306, 8.948, 5.9], [1.479, 5.766, 10.622], [5.435, 5.133, 12.089], [5.923, 6.235, 5.258], [10.247, 4.506, 8.568], [1.723, 9.815, 6.96], [6.281, 4.722, 5.829], [6.855, 5.044, 7.318], [4.933, 3.802, 5.901], [8.547, 2.899, 7.237], [9.44, 5.187, 6.164], [0.447, 2.175, 7.83], [0.943, 2.064, 6.261], [4.836, 10.209, 6.858], [3.17, 0.469, 11.068], [7.313, 2.231, 10.424], [2.69, 8.005, 19.052], [8.998, 10.245, 19.22], [0.428, 6.457, 23.793], [0.423, 8.898, 23.854], [9.178, 2.51, 23.431], [2.174, 6.506, 21.834], [3.924, 6.455, 23.791], [2.175, 1.258, 21.85], [2.174, 7.752, 23.423], [3.392, 2.993, 17.997], [6.816, 5.585, 14.386], [9.174, 9.231, 22.041], [7.972, 6.745, 16.462], [5.677, 2.51, 23.432], [7.91, 4.378, 17.4], [5.576, 1.032, 19.585], [6.889, 1.379, 18.041], [1.237, 1.209, 16.543], [5.672, 6.51, 21.833], [9.224, 8.675, 14.808], [0.427, 5.093, 22.316], [2.175, 3.976, 22.034], [7.426, 8.898, 23.856], [0.426, 3.655, 23.85], [9.325, 1.785, 18.887], [9.175, 7.754, 23.424], [7.04, 2.184, 15.631], [4.969, 4.007, 14.903], [5.092, 4.166, 17.592], [4.453, 1.07, 17.734], [8.983, 10.413, 17.204], [8.413, 6.231, 18.484], [3.925, 10.345, 22.332], [0.326, 10.077, 20.122], [9.178, 6.506, 21.837], [8.389, 2.443, 17.09], [7.426, 10.346, 22.334], [5.677, 3.981, 22.037], [7.426, 1.213, 23.809], [2.176, 2.508, 23.432], [0.425, 10.345, 22.333], [9.179, 3.976, 22.032], [7.429, 5.092, 22.313], [0.429, 1.211, 23.809], [3.923, 8.897, 23.852], [7.999, 8.799, 16.538], [3.926, 1.211, 23.808], [3.92, 5.447, 20.214], [6.228, 6.336, 18.277], [7.287, 10.462, 20.211], [2.596, 2.638, 16.259], [5.676, 9.235, 22.044], [7.429, 3.655, 23.847], [5.676, 1.262, 21.85], [5.674, 7.753, 23.423], [7.565, 5.09, 20.104], [5.654, 4.78, 19.504], [10.163, 2.355, 16.221], [3.925, 5.092, 22.315], [2.174, 9.231, 22.041], [-0.048, 6.353, 18.128], [9.176, 1.257, 21.851], [4.472, 0.895, 14.794], [7.424, 6.458, 23.787], [4.852, 2.868, 19.699], [2.113, 10.185, 19.241], [0.516, 5.067, 20.266], [1.809, 0.495, 14.748], [3.925, 3.654, 23.848], [6.118, 5.386, 16.369], [5.825, 0.696, 16.228], [2.107, 6.099, 19.556], [1.916, 1.673, 18.633], [4.562, 8.296, 18.132], [1.526, 9.913, 17.427], [6.276, 3.003, 13.522], [3.312, 0.092, 12.623], [-0.184, 3.309, 19.637], [0.425, 5.742, 12.412], [4.64, 6.826, 16.116], [1.039, 6.555, 16.47], [3.076, 3.791, 14.184], [8.452, 8.288, 18.603], [6.098, 9.306, 17.116], [2.397, 4.748, 18.2], [9.151, 6.316, 14.304], [3.99, 10.377, 20.139], [0.035, 2.179, 13.486]]}, "run_times": ["melt and quench of 2 cells with the learned potential PET-MAD, 64 runs (160 atoms): 2,447 to 7,797 s each on 4 vCPUs (AMD EPYC, Intel Xeon).", "r²SCAN relaxation, 121 runs (160 atoms): 114 to 1,939 s each on 16 vCPUs (AMD EPYC, Intel Xeon).", "HSE06 single point, 3 runs (160 atoms): 553 to 1,151 s each on 16 vCPUs (AMD EPYC, Intel Xeon)."]}